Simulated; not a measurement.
{"formula": "Y3Zr7Ir4", "space_group": "C2/m", "property": "relaxed structure and formation energy", "method": {"name": "r²SCAN", "program": "dft", "known_error": "On alloys and other crystals with few anions or none in our tests, it missed measured formation enthalpies by 0.05 eV per atom and volumes by 1.5% on average. Its competing phases and elements may have used any of our builds. Put on one zero, their energies agreed within 0.13 meV per atom in nine of ten, but about one magnetic run in fifty ended in another state."}, "notes": ["A learned potential took the relaxation's first steps, and DFT finished it. No distortion of lower symmetry was looked for, except any that an order of spins or orbitals brings, so the crystal may be unstable against one.", "The values with spin–orbit coupling rest on a further run, with no atom moved. All the others leave it out.", "The hull is built from a list of measured and predicted phases of these elements, in the same method. Most of those were relaxed by a learned potential and then loosely by DFT, which in a few left the potential's cell as it was.", "In our tests the cohesive energies of 22 transition metals missed by 0.4 eV per atom on average, and a compound carries its elements' errors in proportion.", "The states at the Fermi level are averaged over about 0.1 eV.", "A label such as Y1 counts that element's sites, in the structure's order.", "The formation energy is relative to hcp Y (ferromagnetic in r²SCAN, unlike the real metal; the moments lower that metal by about 40 meV per Y atom), ω-Zr (lower in r²SCAN than its usual form) and fcc Ir.", "Our list of phases has no other structure of this formula, so none was compared."], "structure": {"cell": {"a": 16.79, "b": 4.499, "c": 10.198, "beta": 125.3}, "sites": [["Y", "2a", 0, 0, 0], ["Y", "4i", 0.3108, 0, 0.3094], ["Zr", "2c", 0, 0, 0.5], ["Zr", "4i", 0.1618, 0, 0.4213], ["Zr", "4i", 0.3085, 0, 0.9629], ["Zr", "4i", 0.4946, 0, 0.7094], ["Ir", "4i", 0.1123, 0, 0.8455], ["Ir", "4i", 0.3323, 0, 0.7149]], "relaxed_in": "r²SCAN", "before_relaxation": {"source": "a calculated one from the Alexandria database", "space_group": "C2/m", "cell": {"a": 16.832, "b": 4.514, "c": 10.209, "beta": 125.16}, "sites": [["Y", "2a", 0, 0, 0], ["Y", "4i", 0.311, 0, 0.3093], ["Zr", "2c", 0, 0, 0.5], ["Zr", "4i", 0.1619, 0, 0.4222], ["Zr", "4i", 0.3091, 0, 0.9643], ["Zr", "4i", 0.494, 0, 0.7077], ["Ir", "4i", 0.1121, 0, 0.8449], ["Ir", "4i", 0.3326, 0, 0.7164]]}}, "values": {"formation_energy_eV_per_atom": -0.623, "energy_above_hull_meV_per_atom": 73, "cohesive_energy_eV_per_atom": 6.39, "band_gap_eV": 0.0, "states_at_fermi_level_per_eV_per_atom": 0.85, "unenhanced_sommerfeld_coefficient_mJ_per_K2_per_mol_of_atoms": 2.0, "density_g_per_cm3": 8.84, "volume_Å3_per_atom": 22.45, "magnetic_order": "none", "formation_energy_with_spin_orbit_eV_per_atom": -0.625, "band_gap_with_spin_orbit_eV": 0.0, "states_at_fermi_level_with_spin_orbit_per_eV_per_atom": 0.83, "dimensions_of_bonding": 3, "is_polar": false, "nearest_neighbours_Å": {"Zr–Ir": 2.68, "Y–Ir": 3.08}, "neighbours": {"Y1": "6 Ir (2 at 3.08 and 4 at 3.46 Å, the nearest two 180° apart) and 10 Zr (2 at 3.51, 4 at 3.68 and 4 at 3.76 Å)", "Y2": "4 Ir (2 at 3.19 and 2 at 3.40 Å) and 10 Zr at 3.22 to 3.51 Å", "Zr1": "2 Ir at 2.88 Å, 6 Zr (4 at 3.14 and 2 at 3.25 Å) and 4 Y at 3.43 Å [cuboctahedron]", "Zr2": "3 Ir (2 at 2.68 and 1 at 2.69 Å), 5 Zr (2 at 3.11, 1 at 3.25 and 2 at 3.30 Å) and 4 Y (1 at 3.29, 2 at 3.37 and 1 at 3.51 Å)", "Zr3": "4 Ir (2 at 2.76 and 2 at 2.78 Å), 3 Zr (1 at 3.05 and 2 at 3.35 Å) and 5 Y (2 at 3.22, 1 at 3.51 and 2 at 3.76 Å)", "Zr4": "3 Ir (1 at 2.76 and 2 at 2.78 Å), 5 Zr (1 at 3.05, 2 at 3.11 and 2 at 3.14 Å) and 4 Y (1 at 3.38, 1 at 3.41 and 2 at 3.68 Å)", "Ir1": "6 Zr (2 at 2.76, 3 at 2.78 and 1 at 2.88 Å) and 3 Y (1 at 3.08 and 2 at 3.40 Å)", "Ir2": "5 Zr at 2.68 to 2.78 Å and 4 Y (2 at 3.19 and 2 at 3.46 Å)"}, "lowest_mixture_of_other_formulas": [{"formula": "YZrIr", "space_group": "Pnma", "share_of_atoms": 0.643, "formation_energy_eV_per_atom": -0.828, "structure_is_by_analogy": true}, {"formula": "Zr2Ir", "space_group": "Pnma", "share_of_atoms": 0.214, "formation_energy_eV_per_atom": -0.765, "structure_is_from": "Alexandria"}, {"formula": "Zr", "share_of_atoms": 0.143}], "energy_above_that_mixture_meV_per_atom": 73}, "notes_on_the_results": {"notes": ["No lower state came from starting with parallel or opposed spins."]}, "run_times": {"relaxation_and_ground_state": ["The learned potential PET-MAD, first guess at the structure, which DFT may not use (14 atoms): 11 s on 4 vCPUs (AMD EPYC).", "r²SCAN single point, 2 runs (14 atoms): 31 s (120 k-points, light settings) and 36 s (36 k-points, spin-polarised) on 4 vCPUs (Intel Xeon).", "r²SCAN single point, 21 runs (14 atoms): from 8 s to 41 s (both of those: 120 k-points, spin-polarised, light settings) on 16 vCPUs, summing to 5.6 min.", "r²SCAN relaxation (14 atoms, 135 k-points, 6 steps): 20 s on 16 vCPUs (AMD EPYC).", "r²SCAN single point with band energies (14 atoms, 135 k-points, bands at 218 k-points): 42 s on 16 vCPUs (Intel Xeon).", "r²SCAN single point with density of states (14 atoms, 81 k-points, 648-point k-mesh for the density of states): 10 s on 16 vCPUs (AMD EPYC).", "r²SCAN+SOC single point with density of states (14 atoms, 81 k-points, 648-point k-mesh for the density of states): 54 s on 16 vCPUs (AMD EPYC).", "Together these used 2.1 vCPU-hours."]}}